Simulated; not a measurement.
{"formula": "Ti5Ni4Ir", "space_group": "P4/mmm", "property": "Bader charges", "method": {"name": "r²SCAN, with Bader's analysis of the density", "program": "our DFT code", "known_error": "In our tests on over 100 crystals, our DFT code's and VASP's mean charges of an element differed by 0.01 e in the median, and by about 0.3 e at most, in perchlorates, where our DFT code's match a calculation with all the electrons."}, "notes": ["Sites are numbered by element in the order of the structure's list, and are given only where an element's atoms differ by 0.05 e or more.", "A Bader charge is not an oxidation state: in a salt it's usually smaller, and in an alloy it also counts how the atoms share the space.", "Our own script averages the atoms' charges, and gives any maximum of the density on a bond between two like atoms of a non-metal or metalloid to those atoms.", "Electrons between the atoms, as in an electride, count as an atom's unless the density has a maximum there.", "The values leave out spin–orbit coupling.", "The remaining notes are on the crystal's structure and ground state.", "r²SCAN can give a metal moments that are too large, or that the real one lacks, and can choose the wrong order."], "caution": "The crystal's structure or ground state is in some doubt; see the notes after the results.", "values": {"mean_charges_e": {"Ti": 1.36, "Ni": -1.3, "Ir": -1.6}, "charges_of_unlike_sites_e": {"Ti1": 1.36, "Ti2": 1.26, "Ti3": 1.45}, "mean_basin_volumes_Å3": {"Ti": 10.0, "Ni": 16.7, "Ir": 20.7}}, "structure": {"cell": {"a": 2.963, "c": 15.661}, "sites": [["Ti", "1a", 0, 0, 0], ["Ti", "2g", 0, 0, 0.1976], ["Ti", "2g", 0, 0, 0.3932], ["Ni", "2h", 0.5, 0.5, 0.089], ["Ni", "2h", 0.5, 0.5, 0.3059], ["Ir", "1d", 0.5, 0.5, 0.5]], "relaxed_in": "r²SCAN", "starting_structure": "a calculated one from the Alexandria database"}, "ground_state": {"method": "r²SCAN", "program": "our DFT code", "energy_above_hull_meV_per_atom": 67, "magnetic_order": "antiferromagnetic", "kind_of_order_is_decided_in_this_method": false}, "notes_on_the_results": {"notes": ["The remaining notes are on the crystal's structure and ground state.", "The magnetic order is undecided, since the lowest states are too close to rank with confidence."]}, "run_times": {"this_property": ["Our DFT code, r²SCAN single point with Bader charges (10 atoms, 676 k-points, spin-polarised): 54 s on 16 vCPUs (AMD EPYC)."]}}